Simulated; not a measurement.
{"fragment": "CH2C", "formula": "C2H2", "covered_by": "AlCl*, 5 in the cell, or 4.9 a nm²", "face": "RhAl(110)", "about": "Part of a network of reactions for the thermal atomic layer deposition of RhAl on itself. The slab was cut from the crystal at rev-vdW-DF2's lattice (a = 2.990 Å), and is 6.4 Å thick, with its lowest 50% of atoms held and Al and Rh outermost. In rev-vdW-DF2 it had the lowest surface energy of 8 endings of 5 low-index faces that aren't polar, each in its smallest cell, at chemical potentials midway between those of the film's equilibria with its two neighbouring solids. In rev-vdW-DF2's tests of this slab with Cl, CO and an adatom, a finer k-mesh than the energies' moved an energy of adsorption by up to 0.04 eV (2.3%), a wider cell (where the site was the same) by 0.009 eV (0.5%), and more held layers by 0.06 eV (3.7%), where the percentages are of those energies' mean size.", "method": "Plane-wave PAW DFT in our DFT code. rev-vdW-DF2 made the structures and vibrations, from starts that learned potentials proposed, and r²SCAN+rVV10, optB88-vdW and RPBE are single points on those structures. optB88-vdW is close kin to rev-vdW-DF2, so their agreement shows little. RPBE has no dispersion, so it binds large fragments too weakly, to the slab and to each other. A star marks what is adsorbed. Energies are electronic, with no zero-point energy unless they say so. PET-MAD ran with D3 dispersion. The slab is Al32Rh32, with its lowest 32 atoms held, in a cell of 1.01 nm² by 22.5 Å, with a dipole correction. Its k-mesh is 2×2 shifted for structures and 3×3 for energies, which are extrapolated from a Gaussian smearing of 0.2 eV. Each energy had a search for lower electronic states. rev-vdW-DF2's also tested for a magnet, and the other methods have spin only where it found one. In a bond or a structure the slab's atoms are marked (s) and the layer's (l), and z is from the slab's highest atom under the layer alone. Atoms count as bonded within 1.22 times the sum of their covalent radii plus 0.1 Å, and hollows of different stacking aren't told apart. Wavenumbers are with the slab held still, so by the reduced mass the stretch of a bond to one of its atoms is too low, by up to about half where that atom is much the lighter. The layer is held still too, so the stretch of a heavy atom's bond to one of its light atoms can be several times too low. The layer's copies are spectators, and whatever the equation names is added to them. Every structure has that same count, which stay whole on the slab but are arranged anew, and its energy is taken against the layer alone, as its own search arranged it, which needn't be the lowest way. What is added can squeeze the spectators into the rest of a small cell, which can cost more than on a wide face at this coverage. Only a metal atom that is added, bare or in a complex, may bond to spectators, and not if one of its ligands is their like. Any other bond to one counts as another species, and so as another step. Whether such a layer would form, or last at a process's temperature, isn't tested here.", "the_layer_alone_in_rev-vdW-DF2": {"copies_by_their_bonds": {"Al to 2 Al and 2 Rh": 5}, "contacts_of_bonding_length_between_copies": {"Al–Cl": 1, "Al–Al": 1}}, "known_errors": ["Against 9 binding energies of H, O and small molecules on Ru, Rh and Ir, derived from measurements, the mean absolute error was 0.33 eV (29% of the mean size) in rev-vdW-DF2, 0.49 (43%) in r²SCAN+rVV10, 0.33 (29%) in optB88-vdW and 0.29 (25%) in RPBE. In rev-vdW-DF2, all of them were too strong. RPBE's error is mostly that of NH₃ and two alkanes, which it binds too weakly or not at all. In rev-vdW-DF2, 7 differences between them of over 0.2 eV (0.61 on average) were 25% off, and 100% had the right sign. So rev-vdW-DF2 missed our pass mark (0.2 eV and 25%, with differences under 50% off and 85% right in sign). Trends between faces are barely tested. No measured case had a halogen, a precursor or a large ligand, or was on Mo or a compound.", "That check is of clean faces. Among spectators only two values were checked, water's binding among O on Ru and CO's barrier to burning among O on Rh (with 0.44 of a layer, against the measured 0.5), and the mean absolute error was 0.18 eV (20% of the mean size) in rev-vdW-DF2, 0.33 (37%) in r²SCAN+rVV10, 0.18 (21%) in optB88-vdW and 0.27 (30%) in RPBE. These are too few for a pass.", "A lower arrangement may exist. A fragment that is no step's reactant has seldom had such a start.", "Of 161 random states and tops on covered faces, a search twice as long from another seed found one lower by over 0.1 eV for 29 (18%), by 1.12 eV at most, and only a higher one for 25. It found one for 1 of the 2 that had none.", "In 14 random cases with no spin in the narrower cells, VASP's r²SCAN+rVV10 gave the saddles' heights over their two ends within 0.008 eV of this program's on average (1.0% of their mean size), and 0.04 eV at worst."], "search": "The learned potential PET-MAD relaxed 72 starts, and then 32 changes to the lowest. Some were set aside, as it bonded to a spectator (23 starts); a spectator broke up (1 start). Another learned potential relaxed the lowest again. DFT relaxed 5 of the proposed structures.", "reaction": "2 CH4(g) → CH2C* + 3 H2(g)", "its_energy_eV": {"covered": {"rev-vdW-DF2": 2.84, "r²SCAN+rVV10": 3.07, "optB88-vdW": 2.85, "RPBE": 3.72, "range": "0.88 eV, 28% of their mean size (0.23 eV without RPBE)", "signs": "agree"}, "clean": {"rev-vdW-DF2": 2.64, "r²SCAN+rVV10": 2.91, "optB88-vdW": 2.64, "RPBE": 3.36}}, "rise_from_the_clean_face_eV": {"rev-vdW-DF2": 0.2, "r²SCAN+rVV10": 0.15, "optB88-vdW": 0.21, "RPBE": 0.36, "range": "0.21 eV, 91% of their mean size (0.06 eV without RPBE)", "signs": "agree"}, "in_rev-vdW-DF2": {"bonded": "C to 1 Al and 2 Rh; C to 1 Rh", "bonded_on_the_clean_face": "C to 1 Al and 2 Rh; C to 1 Rh", "bonds_to_the_slab_Å": {"C1–Al(s)": [1.94], "C1–Rh(s)": [2.15, 2.2], "C2–Rh(s)": [2.38]}, "own_bonds_Å": {"C1–C2": 1.39, "C2–H3": 1.1, "C2–H4": 1.1}, "bader_charge_e": -0.92, "bader_charges_e": {"C1": -0.91, "C2": -0.1, "H3": 0.05, "H4": 0.03}, "work_function_eV": {"the_layer_alone": 5.34, "with_it": 5.14}, "wavenumbers_cm-1": "182 199 327 424 459 654 902 999 1314 1455 2976 3042", "to_the_nearest_spectators_Å": ["C1–Al(l) 2.99", "H3–Cl(l) 3.34", "C1–Al(l) 3.41"], "structure_Å": "C1 0.00 0.00 1.22; C2 0.08 -1.04 2.13; H3 -0.82 -1.39 2.65; H4 1.02 -1.33 2.61; Al(s) -1.18 0.73 -0.14; Rh(s) 1.54 0.62 -0.14; Rh(s) -0.09 -1.73 -0.14; Al(l) 2.27 1.85 1.84; Cl(l) -3.99 -1.32 3.71; Al(l) -2.79 1.87 1.82"}, "run_times": ["a search for a fragment's layers with the learned potential PET-MAD (86 atoms): 1,918 s on 16 vCPUs (AMD EPYC).", "anneals by molecular dynamics, and relaxations with a learned potential, and not DFT (74 atoms): 117 s on one shared H100.", "relaxations with a learned potential, and not DFT, 2 runs (74 to 78 atoms): 1 s each on one shared H100.", "rev-vdW-DF2 relaxation of a slab in our DFT code, 10 runs (74 to 78 atoms): 54 to 123 s each on 16 vCPUs (AMD EPYC, Intel Xeon).", "rev-vdW-DF2 single point on a slab in our DFT code, with a search for lower electronic states, 4 runs (74 to 78 atoms): 18 to 338 s each on 16 vCPUs (AMD EPYC, Intel Xeon).", "a search for a fragment's poses with the learned potential PET-MAD (68 atoms): 75 s on 16 vCPUs (AMD EPYC).", "a search for a fragment's poses among spectators with the learned potential PET-MAD (78 atoms): 375 s on 16 vCPUs (Intel Xeon).", "r²SCAN+rVV10 single point on a slab in our DFT code, with a search for lower electronic states, 2 runs (74 to 78 atoms): 96 to 194 s each on 16 vCPUs (AMD EPYC, Intel Xeon).", "optB88-vdW single point on a slab in our DFT code, with a search for lower electronic states, 2 runs (74 to 78 atoms): 42 to 95 s each on 16 vCPUs (AMD EPYC, Intel Xeon).", "RPBE single point on a slab in our DFT code, with a search for lower electronic states, 2 runs (74 to 78 atoms): 20 to 25 s each on 16 vCPUs (AMD EPYC, Intel Xeon).", "rev-vdW-DF2 force constants of an adsorbate by finite differences in our DFT code (78 atoms): 237 s on 16 vCPUs (AMD EPYC)."]}